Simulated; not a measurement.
{"material": "amorphous Sc₀.₉Si₀.₁O₁.₅₅ on Ge", "family": "amorphous insulators on silicon, germanium and other cubic channels", "design": {"channel": "Ge", "host": "Sc", "guest": "Si", "share": 0.1, "nitrogen": 0}, "what": "one periodic stack of amorphous Sc₀.₉Si₀.₁O₁.₅₅ and Ge(001), with two interfaces", "formula": "Sc46Ge88O95Si5", "method": "A stack is periodic, with two abrupt interfaces on Ge(001), and has no native oxide, interlayer, hydrogen or fixed charge. The insulator has just enough extra anions to take the electrons of the faces' cut bonds. The insulator was melted and quenched between the faces by the learned potential PET-MAD, with every mass set to 25 u, under restraints that keep the channel whole, its back bonds free of anions, the anions apart and the film unpolarised. Then r²SCAN relaxed it for up to about eight steps at one k-point, with the channel's inner planes held, and lined up the two sides by the potentials at their atoms. The insulator's edges are medians over 6 cells of the glass alone, which PET-MAD quenched and r²SCAN relaxed. They are from PBE0 with 1/ε∞ of exact exchange, in one snapshot of PET-MAD's zero-point and 300 K vibrations. The channel's edges are HSE06's at r²SCAN's lattice, with the valence edge raised as spin–orbit coupling raises r²SCAN's. The code is our DFT code, but for the channel's lattice and spin–orbit shift and the glass's ε∞, which are VASP's.", "check_against_measurements": {"summary": "This method failed its check, against internal photoemission from one group on 12 channels and photoemission from seven groups on silicon. Between channels, a change in the insulator's conduction edge over the channel's valence edge was 0.68 eV off (root mean square), where 0.5 was allowed and predicting no change gives 0.70. A change of insulator was 0.69 eV off for electrons, against 0.64, and 0.87 for holes, against 0.92. Without silica, both were about twice as far off as predicting no change. Against internal photoemission, the conduction edges of insulators other than silica lay 0.5 eV too low on silicon, on average, and 0.5 eV too high on germanium. Barriers for holes were 0.7 eV too high on average, and Al₂O₃'s and HfO₂'s on silicon 0.9 to 2.3 eV too high. Nine of the alloy channels weren't compared, SiGe among them. The channel's gap, which the barrier for electrons subtracts, is unchecked, as are the density, the permittivity and the bonds.", "properties": {}}, "caveats": ["The potential feels no long-range field, and it sets where the ions near the interface end up, and so the interface's dipole. Melting eight pairs again in r²SCAN moved their mean barriers by up to 0.7 eV, and the standard errors leave that out.", "A stack has a gap if r²SCAN gives it over 0.3 eV at its one k-point. The others are averaged in, and the mean is unsound if they are the majority.", "By our own rule, a cell is partly crystallised if its cations' strongest Bragg peak is over half a perfect crystal's. Glassy ones have 0.15 to 0.4 of it, and some lie between.", "The hybrid's gaps of these glasses can miss those of real films by about 2 eV either way. Silica's is 9.9 eV against a measured 8.9 (Afanas'ev and Stesmans, 2000)."], "this_stack": {"electron_barrier_ev": 3.132, "hole_barrier_ev": 2.415, "r2scan_gap_at_one_k_point_ev": 0.728}, "mean_of_all_stacks": {"electron_barrier_ev": 2.88, "hole_barrier_ev": 2.667, "percent_with_a_gap": 100.0}, "partly_crystallised": false, "strongest_bragg_peak_of_the_cations": 0.263, "mean_atom_of_the_channel_faces": {"bonds_to_insulator_anions": 2.0, "bonds_to_insulator_cations": 0.062, "bonds_along_the_face": 0.0, "share_with_under_four_bonds": 0.0}, "largest_force_left_ev_angstrom": 0.044, "quench_ps": 13.8, "structure_from_learned_potential": {"lattice_angstrom": [[11.361, 0.0, 0.0], [0.0, 11.361, 0.0], [0.0, 0.0, 31.686]], "sites_fractional": [["Ge", 0.9583, 0.9357, 0.4559], ["Ge", 0.2369, 0.2108, 0.4515], ["Ge", 0.9869, 0.4743, 0.4489], ["Ge", 0.2713, 0.7693, 0.45], ["Ge", 0.4839, 0.9806, 0.4407], ["Ge", 0.7825, 0.2621, 0.4553], ["Ge", 0.5457, 0.5238, 0.4553], ["Ge", 0.7475, 0.7355, 0.441], ["Ge", 0.1245, 0.357, 0.4074], ["Ge", 0.369, 0.1202, 0.3993], ["Ge", 0.1161, 0.8638, 0.4065], ["Ge", 0.3836, 0.618, 0.4096], ["Ge", 0.6338, 0.3685, 0.4086], ["Ge", 0.8796, 0.1097, 0.4105], ["Ge", 0.6244, 0.8665, 0.3999], ["Ge", 0.8782, 0.6088, 0.4013], ["Ge", 0.9974, 0.2403, 0.361], ["Ge", 0.2407, 0.9927, 0.3588], ["Ge", 0.9977, 0.7434, 0.3589], ["Ge", 0.2499, 0.4942, 0.3635], ["Ge", 0.5008, 0.2515, 0.3606], ["Ge", 0.7505, 0.0013, 0.3602], ["Ge", 0.4942, 0.7432, 0.3585], ["Ge", 0.7461, 0.4926, 0.3586], ["Ge", 0.125, 0.125, 0.3137], ["Ge", 0.375, 0.375, 0.3137], ["Ge", 0.125, 0.625, 0.3137], ["Ge", 0.375, 0.875, 0.3137], ["Ge", 0.625, 0.125, 0.3137], ["Ge", 0.875, 0.375, 0.3137], ["Ge", 0.625, 0.625, 0.3137], ["Ge", 0.875, 0.875, 0.3137], ["Ge", 0.0, 0.0, 0.2689], ["Ge", 0.25, 0.25, 0.2689], ["Ge", 0.0, 0.5, 0.2689], ["Ge", 0.25, 0.75, 0.2689], ["Ge", 0.5, 0.0, 0.2689], ["Ge", 0.75, 0.25, 0.2689], ["Ge", 0.5, 0.5, 0.2689], ["Ge", 0.75, 0.75, 0.2689], ["Ge", 0.125, 0.375, 0.2241], ["Ge", 0.375, 0.125, 0.2241], ["Ge", 0.125, 0.875, 0.2241], ["Ge", 0.375, 0.625, 0.2241], ["Ge", 0.625, 0.375, 0.2241], ["Ge", 0.875, 0.125, 0.2241], ["Ge", 0.625, 0.875, 0.2241], ["Ge", 0.875, 0.625, 0.2241], ["Ge", 0.0, 0.25, 0.1793], ["Ge", 0.25, 0.0, 0.1793], ["Ge", 0.0, 0.75, 0.1793], ["Ge", 0.25, 0.5, 0.1793], ["Ge", 0.5, 0.25, 0.1793], ["Ge", 0.75, 0.0, 0.1793], ["Ge", 0.5, 0.75, 0.1793], ["Ge", 0.75, 0.5, 0.1793], ["Ge", 0.125, 0.125, 0.1345], ["Ge", 0.375, 0.375, 0.1345], ["Ge", 0.125, 0.625, 0.1345], ["Ge", 0.375, 0.875, 0.1345], ["Ge", 0.625, 0.125, 0.1345], ["Ge", 0.875, 0.375, 0.1345], ["Ge", 0.625, 0.625, 0.1345], ["Ge", 0.875, 0.875, 0.1345], ["Ge", 0.9994, 0.0042, 0.0876], ["Ge", 0.2471, 0.2518, 0.0902], ["Ge", 0.0037, 0.5009, 0.089], ["Ge", 0.248, 0.7528, 0.0875], ["Ge", 0.5076, 0.9984, 0.0891], ["Ge", 0.7509, 0.2496, 0.0853], ["Ge", 0.5043, 0.501, 0.0888], ["Ge", 0.75, 0.7518, 0.0868], ["Ge", 0.133, 0.3804, 0.0437], ["Ge", 0.3835, 0.1343, 0.049], ["Ge", 0.128, 0.8869, 0.0413], ["Ge", 0.3863, 0.6332, 0.0457], ["Ge", 0.6324, 0.3883, 0.04], ["Ge", 0.8795, 0.1241, 0.0386], ["Ge", 0.6291, 0.88, 0.0397], ["Ge", 0.8954, 0.6393, 0.044], ["Ge", 0.9928, 0.2766, 0.9966], ["Ge", 0.2817, 0.9977, 0.0027], ["Ge", 0.9989, 0.7786, 0.9924], ["Ge", 0.2747, 0.4997, 0.0023], ["Ge", 0.4741, 0.2835, 0.0012], ["Ge", 0.7712, 0.9829, 0.9921], ["Ge", 0.4803, 0.7734, 0.9961], ["Ge", 0.7823, 0.5075, 0.9986], ["O", 0.7267, 0.047, 0.9459], ["Sc", 0.4121, 0.3561, 0.5365], ["O", 0.2363, 0.7366, 0.5043], ["Sc", 0.8958, 0.4125, 0.917], ["O", 0.6831, 0.2222, 0.5863], ["O", 0.9256, 0.1843, 0.8196], ["Sc", 0.6645, 0.9971, 0.8886], ["Sc", 0.6677, 0.3926, 0.6053], ["O", 0.636, 0.6002, 0.8269], ["O", 0.5243, 0.4715, 0.5068], ["O", 0.1149, 0.6379, 0.8326], ["O", 0.1191, 0.3109, 0.781], ["O", 0.3021, 0.0369, 0.6676], ["O", 0.9025, 0.0664, 0.5729], ["O", 0.3406, 0.2611, 0.489], ["O", 0.3862, 0.7446, 0.7946], ["O", 0.2493, 0.7043, 0.5823], ["O", 0.472, 0.7138, 0.705], ["O", 0.9231, 0.6857, 0.7285], ["Sc", 0.3535, 0.1276, 0.6139], ["O", 0.775, 0.9214, 0.7086], ["O", 0.3411, 0.2025, 0.8906], ["O", 0.4678, 0.0871, 0.7843], ["O", 0.6027, 0.4196, 0.6628], ["Sc", 0.1617, 0.2873, 0.8962], ["O", 0.3848, 0.2835, 0.8076], ["O", 0.9962, 0.5422, 0.905], ["O", 0.4529, 0.9336, 0.7279], ["O", 0.284, 0.7396, 0.8864], ["O", 0.1857, 0.0885, 0.4824], ["Sc", 0.4738, 0.9034, 0.7971], ["O", 0.6517, 0.6418, 0.474], ["Sc", 0.1099, 0.7771, 0.628], ["Sc", 0.09, 0.9732, 0.7376], ["O", 0.5557, 0.866, 0.8547], ["O", 0.2794, 0.4613, 0.5545], ["Sc", 0.0489, 0.6796, 0.7713], ["O", 0.0728, 0.3738, 0.6796], ["O", 0.7334, 0.7707, 0.5552], ["O", 0.7411, 0.5263, 0.5718], ["O", 0.5553, 0.6573, 0.6095], ["O", 0.5091, 0.7332, 0.9445], ["O", 0.9966, 0.6975, 0.5668], ["Sc", 0.6187, 0.8427, 0.7134], ["O", 0.4865, 0.2177, 0.9493], ["O", 0.8583, 0.3633, 0.6103], ["O", 0.1333, 0.8329, 0.774], ["Sc", 0.2427, 0.7859, 0.8251], ["Sc", 0.3434, 0.0707, 0.519], ["O", 0.7919, 0.9778, 0.8379], ["Sc", 0.5202, 0.6345, 0.7737], ["O", 0.5584, 0.9203, 0.6543], ["Si", 0.0498, 0.2559, 0.8207], ["O", 0.3775, 0.5286, 0.6579], ["O", 0.9375, 0.0045, 0.7708], ["Sc", 0.6436, 0.0954, 0.6337], ["O", 0.6186, 0.8018, 0.7763], ["Sc", 0.3883, 0.8745, 0.6736], ["O", 0.0119, 0.1206, 0.7003], ["Sc", 0.5814, 0.5953, 0.6738], ["Sc", 0.1366, 0.587, 0.5414], ["O", 0.9768, 0.6369, 0.6489], ["O", 0.1472, 0.5824, 0.7313], ["Sc", 0.3945, 0.573, 0.5954], ["O", 0.7503, 0.2034, 0.5059], ["O", 0.8458, 0.8726, 0.621], ["Sc", 0.4315, 0.8322, 0.8996], ["Si", 0.3977, 0.1171, 0.9273], ["O", 0.8708, 0.3768, 0.9835], ["Sc", 0.6265, 0.638, 0.5452], ["O", 0.2049, 0.5821, 0.9646], ["O", 0.9285, 0.5145, 0.7793], ["O", 0.6146, 0.1449, 0.8594], ["O", 0.8774, 0.3797, 0.4724], ["O", 0.7935, 0.451, 0.8661], ["Sc", 0.162, 0.2293, 0.6808], ["O", 0.4968, 0.1805, 0.6523], ["Sc", 0.718, 0.7796, 0.8358], ["Sc", 0.3823, 0.1002, 0.7249], ["O", 0.3282, 0.2811, 0.7129], ["O", 0.38, 0.3969, 0.9757], ["O", 0.8518, 0.41, 0.7036], ["Sc", 0.4182, 0.3686, 0.9043], ["Si", 0.8478, 0.0694, 0.8048], ["O", 0.7871, 0.5586, 0.9461], ["Sc", 0.7706, 0.4675, 0.7548], ["O", 0.0721, 0.9253, 0.594], ["O", 0.6379, 0.9915, 0.5823], ["Sc", 0.3086, 0.6222, 0.7067], ["O", 0.8398, 0.8332, 0.4706], ["Sc", 0.6163, 0.1109, 0.5392], ["O", 0.7029, 0.7285, 0.6694], ["Sc", 0.3039, 0.1169, 0.8184], ["Sc", 0.8644, 0.2316, 0.5609], ["Sc", 0.6665, 0.8248, 0.6126], ["O", 0.8016, 0.1393, 0.662], ["O", 0.0641, 0.5498, 0.4869], ["O", 0.2792, 0.2801, 0.6299], ["O", 0.6461, 0.5706, 0.7345], ["Sc", 0.8743, 0.7839, 0.6811], ["O", 0.0267, 0.3569, 0.8579], ["Si", 0.6623, 0.4657, 0.8444], ["Sc", 0.2915, 0.374, 0.7678], ["O", 0.2515, 0.7623, 0.6678], ["Sc", 0.5797, 0.2126, 0.8079], ["O", 0.0347, 0.2807, 0.9421], ["O", 0.2589, 0.4341, 0.8951], ["O", 0.2785, 0.088, 0.9556], ["O", 0.3382, 0.9147, 0.552], ["Sc", 0.1677, 0.6132, 0.9048], ["O", 0.5181, 0.0483, 0.4893], ["O", 0.8697, 0.6887, 0.8483], ["O", 0.5569, 0.4227, 0.8754], ["O", 0.0299, 0.242, 0.5393], ["O", 0.3247, 0.9464, 0.8356], ["O", 0.8652, 0.8587, 0.9802], ["O", 0.2319, 0.1352, 0.5659], ["Sc", 0.9605, 0.5361, 0.8397], ["O", 0.0297, 0.7456, 0.9395], ["O", 0.3629, 0.8758, 0.9831], ["O", 0.0298, 0.8883, 0.6784], ["O", 0.1458, 0.1728, 0.8464], ["O", 0.4722, 0.0031, 0.9161], ["Sc", 0.9702, 0.0223, 0.6347], ["O", 0.9996, 0.9405, 0.509], ["O", 0.3699, 0.8878, 0.4625], ["O", 0.3862, 0.5196, 0.7539], ["Sc", 0.9021, 0.8499, 0.5594], ["Sc", 0.0753, 0.0697, 0.5447], ["O", 0.4869, 0.4132, 0.5917], ["O", 0.0521, 0.1955, 0.6255], ["Sc", 0.9133, 0.5513, 0.5954], ["Sc", 0.1414, 0.3105, 0.583], ["O", 0.2328, 0.0759, 0.7567], ["Sc", 0.4333, 0.3532, 0.6593], ["O", 0.7443, 0.1283, 0.7737], ["O", 0.0573, 0.469, 0.5787], ["Sc", 0.9959, 0.5265, 0.7025], ["Si", 0.3258, 0.7756, 0.5446], ["O", 0.4433, 0.6955, 0.5413], ["O", 0.7413, 0.8189, 0.8976], ["Sc", 0.8366, 0.075, 0.7209], ["Sc", 0.9167, 0.2882, 0.6628], ["O", 0.6662, 0.3813, 0.8013], ["Sc", 0.8629, 0.7071, 0.9122], ["O", 0.4547, 0.1723, 0.5576]]}, "structure_after_r2scan": {"lattice_angstrom": [[11.361, 0.0, 0.0], [0.0, 11.361, 0.0], [0.0, 0.0, 31.686]], "sites_fractional": [["Ge", 0.9565, 0.9383, 0.4548], ["Ge", 0.2371, 0.2159, 0.4495], ["Ge", 0.9842, 0.4757, 0.4477], ["Ge", 0.2698, 0.7696, 0.4485], ["Ge", 0.4802, 0.9833, 0.4406], ["Ge", 0.7791, 0.2646, 0.4549], ["Ge", 0.5442, 0.5275, 0.4542], ["Ge", 0.7455, 0.7377, 0.4391], ["Ge", 0.122, 0.3596, 0.4067], ["Ge", 0.369, 0.1225, 0.3987], ["Ge", 0.1145, 0.8643, 0.4067], ["Ge", 0.3825, 0.6195, 0.4092], ["Ge", 0.6325, 0.3711, 0.4086], ["Ge", 0.8764, 0.1116, 0.4109], ["Ge", 0.622, 0.8704, 0.3999], ["Ge", 0.8772, 0.6105, 0.4006], ["Ge", 0.9967, 0.2401, 0.3605], ["Ge", 0.2408, 0.9933, 0.3585], ["Ge", 0.9978, 0.7443, 0.3581], ["Ge", 0.2498, 0.4944, 0.3625], ["Ge", 0.5011, 0.2523, 0.3596], ["Ge", 0.7503, 0.002, 0.3595], ["Ge", 0.494, 0.7443, 0.3582], ["Ge", 0.746, 0.4929, 0.3579], ["Ge", 0.125, 0.125, 0.3137], ["Ge", 0.375, 0.375, 0.3137], ["Ge", 0.125, 0.625, 0.3137], ["Ge", 0.375, 0.875, 0.3137], ["Ge", 0.625, 0.125, 0.3137], ["Ge", 0.875, 0.375, 0.3137], ["Ge", 0.625, 0.625, 0.3137], ["Ge", 0.875, 0.875, 0.3137], ["Ge", 0.0, 0.0, 0.2689], ["Ge", 0.25, 0.25, 0.2689], ["Ge", 0.0, 0.5, 0.2689], ["Ge", 0.25, 0.75, 0.2689], ["Ge", 0.5, 0.0, 0.2689], ["Ge", 0.75, 0.25, 0.2689], ["Ge", 0.5, 0.5, 0.2689], ["Ge", 0.75, 0.75, 0.2689], ["Ge", 0.125, 0.375, 0.2241], ["Ge", 0.375, 0.125, 0.2241], ["Ge", 0.125, 0.875, 0.2241], ["Ge", 0.375, 0.625, 0.2241], ["Ge", 0.625, 0.375, 0.2241], ["Ge", 0.875, 0.125, 0.2241], ["Ge", 0.625, 0.875, 0.2241], ["Ge", 0.875, 0.625, 0.2241], ["Ge", 0.0, 0.25, 0.1793], ["Ge", 0.25, 0.0, 0.1793], ["Ge", 0.0, 0.75, 0.1793], ["Ge", 0.25, 0.5, 0.1793], ["Ge", 0.5, 0.25, 0.1793], ["Ge", 0.75, 0.0, 0.1793], ["Ge", 0.5, 0.75, 0.1793], ["Ge", 0.75, 0.5, 0.1793], ["Ge", 0.125, 0.125, 0.1345], ["Ge", 0.375, 0.375, 0.1345], ["Ge", 0.125, 0.625, 0.1345], ["Ge", 0.375, 0.875, 0.1345], ["Ge", 0.625, 0.125, 0.1345], ["Ge", 0.875, 0.375, 0.1345], ["Ge", 0.625, 0.625, 0.1345], ["Ge", 0.875, 0.875, 0.1345], ["Ge", 0.9962, 0.0065, 0.0877], ["Ge", 0.2438, 0.2541, 0.0905], ["Ge", 0.0015, 0.5026, 0.0892], ["Ge", 0.2449, 0.7551, 0.0885], ["Ge", 0.5054, 0.0007, 0.0895], ["Ge", 0.7484, 0.2512, 0.0855], ["Ge", 0.5009, 0.5029, 0.0898], ["Ge", 0.748, 0.754, 0.0877], ["Ge", 0.1272, 0.381, 0.0429], ["Ge", 0.3799, 0.1364, 0.0498], ["Ge", 0.124, 0.8878, 0.0416], ["Ge", 0.3798, 0.6336, 0.0472], ["Ge", 0.6257, 0.3894, 0.0404], ["Ge", 0.8739, 0.1248, 0.0378], ["Ge", 0.6243, 0.8795, 0.0401], ["Ge", 0.8911, 0.6417, 0.0447], ["Ge", 0.983, 0.2812, 0.9963], ["Ge", 0.2791, 0.9989, 0.0046], ["Ge", 0.9903, 0.7826, 0.9929], ["Ge", 0.2654, 0.5059, 0.0032], ["Ge", 0.4652, 0.2874, 0.0019], ["Ge", 0.7612, 0.9848, 0.9919], ["Ge", 0.4734, 0.7722, 0.9976], ["Ge", 0.7746, 0.5114, 0.0014], ["O", 0.7101, 0.0534, 0.9474], ["Sc", 0.404, 0.3652, 0.5361], ["O", 0.2319, 0.7386, 0.5026], ["Sc", 0.8795, 0.4218, 0.9187], ["O", 0.6697, 0.2261, 0.587], ["O", 0.9078, 0.196, 0.8197], ["Sc", 0.6407, 0.0136, 0.8886], ["Sc", 0.6578, 0.3981, 0.6058], ["O", 0.6192, 0.6131, 0.8294], ["O", 0.5194, 0.4785, 0.5059], ["O", 0.0969, 0.6518, 0.8344], ["O", 0.103, 0.3157, 0.7789], ["O", 0.2937, 0.0373, 0.6645], ["O", 0.8887, 0.0665, 0.5728], ["O", 0.3355, 0.2684, 0.4884], ["O", 0.3717, 0.7575, 0.7944], ["O", 0.2411, 0.7117, 0.5814], ["O", 0.4611, 0.722, 0.7048], ["O", 0.9183, 0.679, 0.7259], ["Sc", 0.3416, 0.1331, 0.6129], ["O", 0.7679, 0.9207, 0.7091], ["O", 0.3188, 0.2204, 0.896], ["O", 0.4478, 0.1063, 0.7802], ["O", 0.5921, 0.424, 0.6634], ["Sc", 0.145, 0.3029, 0.8949], ["O", 0.3609, 0.2991, 0.8075], ["O", 0.9883, 0.5437, 0.9084], ["O", 0.4445, 0.9426, 0.7269], ["O", 0.2711, 0.756, 0.8866], ["O", 0.1812, 0.0954, 0.4798], ["Sc", 0.4564, 0.9193, 0.796], ["O", 0.6487, 0.6455, 0.4722], ["Sc", 0.0999, 0.7807, 0.6271], ["Sc", 0.0731, 0.9753, 0.7365], ["O", 0.5345, 0.8805, 0.8548], ["O", 0.2777, 0.4767, 0.5529], ["Sc", 0.0399, 0.6745, 0.7707], ["O", 0.0635, 0.3708, 0.6776], ["O", 0.7256, 0.7748, 0.5544], ["O", 0.7324, 0.5291, 0.5712], ["O", 0.5492, 0.6598, 0.609], ["O", 0.4975, 0.7296, 0.946], ["O", 0.9882, 0.7005, 0.5654], ["Sc", 0.6085, 0.847, 0.7141], ["O", 0.4759, 0.2205, 0.951], ["O", 0.8494, 0.3652, 0.6107], ["O", 0.1175, 0.8333, 0.7715], ["Sc", 0.2267, 0.8005, 0.8243], ["Sc", 0.333, 0.0793, 0.5185], ["O", 0.7723, 0.9923, 0.8396], ["Sc", 0.5072, 0.6458, 0.7751], ["O", 0.5496, 0.9236, 0.654], ["Si", 0.0322, 0.2678, 0.8197], ["O", 0.3697, 0.5354, 0.6579], ["O", 0.9228, 0.0123, 0.7724], ["Sc", 0.6302, 0.0984, 0.6341], ["O", 0.6039, 0.813, 0.7775], ["Sc", 0.3795, 0.8779, 0.6732], ["O", 0.9941, 0.1238, 0.7004], ["Sc", 0.5704, 0.6002, 0.6746], ["Sc", 0.1313, 0.5909, 0.5406], ["O", 0.9705, 0.6397, 0.6466], ["O", 0.1408, 0.5726, 0.732], ["Sc", 0.3867, 0.5802, 0.595], ["O", 0.7417, 0.2081, 0.5055], ["O", 0.8358, 0.8724, 0.6208], ["Sc", 0.4211, 0.8357, 0.9027], ["Si", 0.3789, 0.1271, 0.9289], ["O", 0.8602, 0.3811, 0.9853], ["Sc", 0.6188, 0.6421, 0.5443], ["O", 0.2003, 0.596, 0.9668], ["O", 0.9099, 0.5305, 0.785], ["O", 0.585, 0.1583, 0.8594], ["O", 0.873, 0.3832, 0.4707], ["O", 0.7759, 0.4642, 0.8688], ["Sc", 0.1504, 0.2244, 0.6839], ["O", 0.4824, 0.1814, 0.6566], ["Sc", 0.6964, 0.7918, 0.8387], ["Sc", 0.3808, 0.1111, 0.7186], ["O", 0.3169, 0.2925, 0.7126], ["O", 0.3725, 0.4036, 0.9774], ["O", 0.8471, 0.4165, 0.7051], ["Sc", 0.401, 0.3815, 0.9064], ["Si", 0.8305, 0.0799, 0.8053], ["O", 0.7739, 0.567, 0.9496], ["Sc", 0.7625, 0.4799, 0.7556], ["O", 0.06, 0.9285, 0.5936], ["O", 0.6272, 0.9954, 0.5823], ["Sc", 0.2992, 0.6292, 0.7063], ["O", 0.838, 0.8353, 0.4684], ["Sc", 0.6055, 0.1159, 0.5396], ["O", 0.6927, 0.7317, 0.6694], ["Sc", 0.2751, 0.1317, 0.8083], ["Sc", 0.8509, 0.2329, 0.5617], ["Sc", 0.6569, 0.8275, 0.6124], ["O", 0.7873, 0.1409, 0.6621], ["O", 0.0596, 0.552, 0.4859], ["O", 0.2675, 0.2828, 0.6303], ["O", 0.6348, 0.5818, 0.7355], ["Sc", 0.8638, 0.784, 0.6806], ["O", 0.0119, 0.3705, 0.8561], ["Si", 0.6467, 0.4776, 0.8457], ["Sc", 0.2731, 0.3913, 0.7655], ["O", 0.2406, 0.7654, 0.6674], ["Sc", 0.5477, 0.2346, 0.8093], ["O", 0.0205, 0.2862, 0.9417], ["O", 0.2437, 0.4498, 0.897], ["O", 0.2655, 0.0911, 0.9589], ["O", 0.3258, 0.921, 0.55], ["Sc", 0.1539, 0.6271, 0.907], ["O", 0.5082, 0.0523, 0.4894], ["O", 0.8481, 0.7049, 0.8558], ["O", 0.5393, 0.4307, 0.8752], ["O", 0.0159, 0.2435, 0.5409], ["O", 0.2987, 0.9651, 0.8273], ["O", 0.8543, 0.8592, 0.9782], ["O", 0.22, 0.1416, 0.5652], ["Sc", 0.9429, 0.5556, 0.8446], ["O", 0.0199, 0.7504, 0.9402], ["O", 0.3608, 0.8789, 0.9841], ["O", 0.0178, 0.8913, 0.678], ["O", 0.1297, 0.1856, 0.8451], ["O", 0.4504, 0.0125, 0.9155], ["Sc", 0.9549, 0.0235, 0.635], ["O", 0.9927, 0.9456, 0.5082], ["O", 0.3681, 0.8869, 0.4603], ["O", 0.3772, 0.5308, 0.7538], ["Sc", 0.8924, 0.853, 0.5588], ["Sc", 0.063, 0.0718, 0.5462], ["O", 0.4772, 0.4174, 0.5917], ["O", 0.0395, 0.1912, 0.6259], ["Sc", 0.906, 0.5547, 0.5931], ["Sc", 0.1247, 0.3091, 0.5863], ["O", 0.2146, 0.0895, 0.7468], ["Sc", 0.4202, 0.3591, 0.6595], ["O", 0.7291, 0.1344, 0.7729], ["O", 0.0522, 0.4725, 0.5781], ["Sc", 0.9921, 0.5276, 0.6982], ["Si", 0.3174, 0.7814, 0.5435], ["O", 0.4372, 0.7044, 0.5413], ["O", 0.7109, 0.8337, 0.9012], ["Sc", 0.8215, 0.0776, 0.7218], ["Sc", 0.9039, 0.2891, 0.6642], ["O", 0.6516, 0.3953, 0.8023], ["Sc", 0.8357, 0.7282, 0.9177], ["O", 0.4441, 0.1768, 0.558]]}, "definitions": "The barrier for holes is the channel's valence edge less the insulator's, and that for electrons is the insulator's conduction edge less the channel's. By our own rule, the glass's valence edge passes over one filled level for every 20 anions, which in oxides usually puts it 0.2 to 0.7 eV under the highest, and with nitrogen can put it further. Its conduction edge passes over up to as many empty levels that are spread over fewer than ten atoms.", "run_times": ["r²SCAN and HSE06 on the channel's crystal in our DFT code (8 atoms): 44 s on 16 vCPUs (Intel Xeon).", "melt, quench and vibrations of the glass with PET-MAD, 6 runs (107 atoms): 1,843 to 2,151 s each on 4 vCPUs (AMD EPYC).", "r²SCAN relaxation of the glass in our DFT code, 6 runs (107 atoms): 164 to 900 s each on 16 vCPUs (AMD EPYC, Intel Xeon).", "levels of the glass in our DFT code, once with HSE06 and twice with dielectric-dependent PBE0, 6 runs (107 atoms): 231 to 603 s each on 16 vCPUs (AMD EPYC, Intel Xeon).", "melt and quench of the insulator on the channel with PET-MAD, 10 runs (234 atoms): 520 to 1,463 s each on 16 vCPUs (AMD EPYC, Intel Xeon).", "r²SCAN relaxation of the stack in our DFT code, 10 runs (234 atoms): 180 to 473 s each on 16 vCPUs (AMD EPYC, Intel Xeon)."]}